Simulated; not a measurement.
{"step": "Ru(cymene)(tmm)* → Ru(cyclo[C(CH(CH3)2)CHCHC(CH2)CHCH])(tmm)* + H*", "covered_by": "H*, 8 in the cell, or 5.0 a nm²", "abbreviations": {"tmm": "trimethylenemethane, C4H6", "cymene": "p-cymene, C10H14"}, "face": "Ru(0001)", "about": "Part of a network of reactions for the thermal atomic layer deposition of Ru on itself. The slab was cut from the crystal at rev-vdW-DF2's lattice (a = 2.711, c = 4.276 Å), and is 6.4 Å thick, with its lowest 50% of atoms held. In rev-vdW-DF2's tests of this slab with Cl, CO and an adatom, a finer k-mesh than the energies' moved an energy of adsorption by up to 0.01 eV (0.5%), a wider cell (where the site was the same) by 0.01 eV (0.6%), and more held layers by 0.07 eV (3.3%), where the percentages are of those energies' mean size.", "method": "Plane-wave PAW DFT in our DFT code. rev-vdW-DF2 made the structures and vibrations, from starts that learned potentials proposed, and r²SCAN+rVV10, optB88-vdW and RPBE are single points on those structures. optB88-vdW is close kin to rev-vdW-DF2, so their agreement shows little. RPBE has no dispersion, so it binds large fragments too weakly, to the slab and to each other. A star marks what is adsorbed. Energies are electronic, with no zero-point energy unless they say so. PET-MAD ran with D3 dispersion. The slab is Ru100, with its lowest 50 atoms held, in a cell of 1.59 nm² by 25 Å, with a dipole correction. Its k-mesh is 2×2 shifted for structures and 3×3 shifted for energies, which are extrapolated from a Gaussian smearing of 0.2 eV. Each energy had a search for lower electronic states. rev-vdW-DF2's also tested for a magnet, and the other methods have spin only where it found one. In a bond or a structure the slab's atoms are marked (s) and the layer's (l), and z is from the slab's highest atom under the layer alone. Atoms count as bonded within 1.22 times the sum of their covalent radii plus 0.1 Å, and hollows of different stacking aren't told apart. Wavenumbers are with the slab held still, so by the reduced mass the stretch of a bond to one of its atoms is too low, by up to about half where that atom is much the lighter. The layer is held still too, so the stretch of a heavy atom's bond to one of its light atoms can be several times too low. The layer's copies are spectators, and whatever the equation names is added to them. Every structure has that same count, which stay whole on the slab but are arranged anew, and its energy is taken against the layer alone, as its own search arranged it, which needn't be the lowest way. What is added can squeeze the spectators into the rest of a small cell, which can cost more than on a wide face at this coverage. Only a metal atom that is added, bare or in a complex, may bond to spectators, and not if one of its ligands is their like. Any other bond to one counts as another species, and so as another step. Whether such a layer would form, or last at a process's temperature, isn't tested here. Each reactant and product is at its lowest found, in a cell of its own with the whole layer. But Ru(cymene)(tmm)* was sought by landing the free molecule, so a lower form may lie behind a barrier. A path may pass through such a form, and the values still count from the given one.", "the_layer_alone_in_rev-vdW-DF2": {"copies_by_their_bonds": {"H to 3 Ru": 8}}, "search": "The learned potential PET-MAD began 18 scans and 40 guesses with the bonds half made, tried tops in 64 further arrangements of the spectators, and refined the lowest. DFT tried 3 of its lowest paths, and a lower one may exist. Moves between sites, of the spectators too, are taken to be faster than the step.", "known_errors": ["Against 15 barriers of small molecules on Ru, Rh, Ir and NiAl, derived from measurements (three are those of functionals that match molecular beams, one of them RPBE), the mean absolute error was 0.41 eV (46% of the mean size) in rev-vdW-DF2, 0.50 (55%) in r²SCAN+rVV10, 0.35 (39%) in optB88-vdW and 0.16 (18%) in RPBE. On average rev-vdW-DF2 put the 7 from the gas 0.56 eV (77%) too low, the 5 splittings on the surface 0.29 eV (31%) too low and the 3 recombinations 0.28 eV (22%) too high. In rev-vdW-DF2, 29 differences between them of over 0.2 eV (0.87 on average) were 58% off, and 86% had the right sign. So rev-vdW-DF2 missed our pass mark (0.2 eV and 25%, with differences under 50% off and 85% right in sign). RPBE met it. Trends between faces are barely tested. No measured case had a halogen, a precursor or a large ligand, or was on Mo or a silicide.", "In all 26 whole reactions that were checked against tabulated enthalpies (of metal halides, carbonyls and RuO₄), all four methods put the way from the gaseous precursor to the film too far uphill, by a mean 1.6 to 1.9 eV a molecule (47% to 57% of the mean size). Their spread doesn't show this error, and how it's shared among the steps is unknown.", "That check is of clean faces. Among spectators only two values were checked, water's binding among O on Ru and CO's barrier to burning among O on Rh (with 0.44 of a layer, against the measured 0.5), and the mean absolute error was 0.18 eV (20% of the mean size) in rev-vdW-DF2, 0.33 (37%) in r²SCAN+rVV10, 0.18 (21%) in optB88-vdW and 0.27 (30%) in RPBE. These are too few for a pass.", "A lower arrangement may exist. A fragment that is no step's reactant has seldom had such a start.", "Of 161 random states and tops on covered faces, a search twice as long from another seed found one lower by over 0.1 eV for 29 (18%), by 1.12 eV at most, and only a higher one for 25. It found one for 1 of the 2 that had none.", "In 14 random cases with no spin in the narrower cells, VASP's r²SCAN+rVV10 gave the saddles' heights over their two ends within 0.008 eV of this program's on average (1.0% of their mean size), and 0.04 eV at worst."], "outcome": "The top is a saddle that was converged on DFT's forces, with a negative curvature along its mode. DFT relaxations from its two sides gave the structures before and after it. Those could stop at 0.05 eV/Å, so either may be a shelf and no true minimum.", "top_above_the_reactants_eV": {"covered": {"rev-vdW-DF2": 0.26, "r²SCAN+rVV10": 0.27, "optB88-vdW": 0.35, "RPBE": 0.3, "range": "0.09 eV, 31% of their mean size (0.09 eV without RPBE)"}, "clean": {"rev-vdW-DF2": 0.33, "r²SCAN+rVV10": 0.34, "optB88-vdW": 0.41, "RPBE": 0.38}}, "top_above_the_free_molecule_eV": {"covered": {"rev-vdW-DF2": -1.37, "r²SCAN+rVV10": -1.83, "optB88-vdW": -1.25, "RPBE": 1.53, "range": "3.36 eV, 225% of their mean size (0.58 eV without RPBE)", "signs": "differ, but only by RPBE's"}, "clean": {"rev-vdW-DF2": -1.46, "r²SCAN+rVV10": -1.94, "optB88-vdW": -1.32, "RPBE": 1.42}}, "rise_of_the_top_from_the_clean_face_eV": {"rev-vdW-DF2": 0.09, "r²SCAN+rVV10": 0.11, "optB88-vdW": 0.07, "RPBE": 0.11, "range": "0.04 eV, of values near zero (0.04 eV without RPBE)", "signs": "agree"}, "rates": {"about": "By transition-state theory, at kT/h over the highest in free energy of the top and the two sides, with no tunnelling, diffusion or count of equivalent paths. Where two fragments meet, a constant is per site, and is to be multiplied by both coverages. The adsorbate's atoms vibrate harmonically on a rigid slab, with imaginary modes and those under 50 cm⁻¹ raised to that, which understates the entropy of what is loosely bound. They leave out the layer's own vibrations and the entropy of its arrangements. The products apart have no energy here, so no rise to them is counted.", "°C": [200, 300, 400], "forward": {"rev-vdW-DF2_zero_point_change_to_the_top_eV": -0.13, "rev-vdW-DF2_prefactor_over_the_top_at_300_°C_per_s": "6.0e+12", "log10_rate_constant_per_s": {"rev-vdW-DF2": [11.3, 11.6, 11.8], "r²SCAN+rVV10": [11.2, 11.5, 11.8], "optB88-vdW": [10.3, 10.8, 11.1], "RPBE": [10.9, 11.2, 11.5], "range": [1.0, 0.8, 0.7], "range_without_RPBE": [1.0, 0.8, 0.7]}}, "from_the_gas": {"about": "Of an ideal gas that is trapped at every collision, and then either leaves or takes this step, on 15 sites a nm². It assumes a free way to where the path begins, which may be a ready hole in the layer, so the real chance may be orders of magnitude lower.", "collisions_per_site_and_s_at_10_Pa": [4700.0, 4300.0, 4000.0], "log10_chance_per_collision_if_the_way_in_is_free": {"rev-vdW-DF2": [0.0, 0.0, 0.0], "r²SCAN+rVV10": [0.0, 0.0, 0.0], "optB88-vdW": [0.0, 0.0, 0.0], "RPBE": [-20.6, -18.0, -16.1], "range": [20.6, 18.0, 16.1], "range_without_RPBE": [0.0, 0.0, 0.0]}}}, "in_rev-vdW-DF2": {"apart": {"Ru(cymene)(tmm)*": "C to 1 Ru (×3); H to 1 Ru", "H*": "H to 3 Ru"}, "along_the_path": {"before": {"eV_against_the_top_on_the_structures_mesh": -0.19, "parting_C12–H15_Å": 1.15, "bonded": "H to 1 Ru; C to 1 Ru (×3)"}, "top": {"eV_against_the_top_on_the_structures_mesh": 0.0, "parting_C12–H15_Å": 1.44, "bonded": "C to 1 Ru (×4); H to 1 Ru"}, "after": {"eV_against_the_top_on_the_structures_mesh": -0.56, "parting_C12–H15_Å": 2.35, "bonded": "C to 1 Ru (×4); H to 3 Ru"}}, "at_the_top": {"bonds_to_the_slab_Å": {"C12–Ru(s)": [2.33], "H15–Ru(s)": [1.72], "C17–Ru(s)": [2.25], "C21–Ru(s)": [2.47], "C34–Ru(s)": [2.27]}, "own_bonds_Å": {"Ru1–C2": 2.18, "Ru1–C5": 2.03, "C2–C5": 1.44, "Ru1–C6": 2.17, "C5–C6": 1.44, "Ru1–C9": 2.17, "C5–C9": 1.44, "Ru1–C16": 2.25, "C12–C16": 1.47, "Ru1–C17": 2.3, "C16–C17": 1.47, "Ru1–C19": 2.24, "C17–C19": 1.47, "Ru1–C21": 2.33, "C19–C21": 1.45, "C21–C22": 1.54, "C22–C24": 1.53, "C22–C28": 1.53, "Ru1–C32": 2.22, "C21–C32": 1.45, "Ru1–C34": 2.31, "C16–C34": 1.46, "C32–C34": 1.45}, "bader_charge_e": -0.13, "bader_charges_e": {"Ru1": 0.68, "C2": -0.13, "C5": -0.07, "C6": -0.14, "C9": -0.14, "C12": -0.11, "C16": -0.09, "C17": -0.19, "C19": -0.14, "C21": -0.14, "C22": 0.07, "C24": 0.02, "C28": 0.02, "C32": -0.12, "C34": -0.18}, "work_function_eV": {"the_layer_alone": 5.3, "with_it": 4.16}, "wavenumbers_cm-1": "869i 37 40 52 65 88 89 104 111 144 156 170 188 222 242 253 271 282 304 334 353 366 368 381 388 417 422 425 452 460 483 532 576 582 654 734 740 750 758 760 766 793 820 845 855 867 882 884 888 909 933 940 947 974 993 1008 1010 1013 1065 1073 1097 1105 1113 1161 1180 1203 1231 1245 1281 1290 1329 1335 1344 1358 1363 1388 1401 1412 1420 1437 1440 1443 1446 1453 1462 1720 2517 2930 2946 2958 2994 3004 3018 3027 3028 3031 3035 3046 3047 3052 3091 3108 3114 3116 3119", "to_the_nearest_spectators_Å": ["H33–H(l) 2.36", "H15–H(l) 2.58", "H30–H(l) 2.74"], "structure_Å": "Ru1 0.00 0.00 4.08; C2 -0.92 0.82 5.87; H3 -0.89 1.91 5.92; H4 -1.87 0.36 6.16; C5 0.30 0.08 6.08; C6 0.18 -1.32 5.79; H7 -0.74 -1.84 6.07; H8 1.08 -1.94 5.77; C9 1.46 0.70 5.52; H10 1.56 1.79 5.56; H11 2.40 0.15 5.49; C12 2.53 1.14 2.33; H13 2.53 2.17 2.71; H14 3.20 0.51 2.94; H15 3.60 1.06 1.37; C16 1.19 0.54 2.24; C17 1.00 -0.91 2.22; H18 1.83 -1.55 2.50; C19 -0.35 -1.45 2.41; H20 -0.44 -2.52 2.60; C21 -1.55 -0.62 2.46; C22 -2.92 -1.17 2.88; H23 -3.50 -1.38 1.93; C24 -3.78 -0.18 3.66; H25 -4.74 -0.66 3.91; H26 -4.02 0.72 3.07; H27 -3.29 0.12 4.60; C28 -2.84 -2.53 3.57; H29 -2.27 -2.45 4.52; H30 -2.37 -3.30 2.94; H31 -3.86 -2.89 3.80; C32 -1.30 0.81 2.46; H33 -2.12 1.49 2.67; C34 0.01 1.40 2.24; H35 0.14 2.45 2.49; Ru(s) 2.59 1.37 0.01; Ru(s) 1.22 -0.98 -0.03; Ru(s) -1.50 -0.96 0.01; Ru(s) -0.15 1.43 -0.02; H(l) -2.87 3.01 1.03; H(l) 5.29 2.98 1.05; H(l) -4.19 -4.08 1.06"}}, "notes": ["In RPBE the reactant lies above the free molecule at this structure, so barriers and rates from that state mean little there."], "doubts": ["The barrier to getting through the layer from the gas has no estimate here, and may be what limits this step."], "run_times": ["a search for a fragment's layers with the learned potential PET-MAD (138 atoms): 2,236 s on 16 vCPUs (AMD EPYC).", "anneals by molecular dynamics, and relaxations with a learned potential, and not DFT (108 atoms): 97 s on one shared H100.", "relaxations with a learned potential, and not DFT (108 atoms): 1 s on one shared H100.", "rev-vdW-DF2 relaxation of a slab in our DFT code, 5 runs (108 atoms): 61 to 73 s each on 16 vCPUs (AMD EPYC).", "rev-vdW-DF2 single point on a slab in our DFT code, with a search for lower electronic states, 3 runs (108 atoms): 51 to 1,059 s each on 16 vCPUs (AMD EPYC).", "a search for a fragment's poses with the learned potential PET-MAD (135 atoms): 1,266 s on 16 vCPUs (AMD EPYC).", "a search for a step's saddles with the learned potential PET-MAD, 2 runs (135 to 143 atoms): 866 to 1,746 s each on 16 vCPUs (AMD EPYC).", "a search for a fragment's poses among spectators with the learned potential PET-MAD (143 atoms): 504 s on 16 vCPUs (AMD EPYC).", "rev-vdW-DF2 search for a saddle and its ends in our DFT code, with the learned potential PET-MAD choosing the steps (143 atoms): 4,881 s on 16 vCPUs (Intel Xeon).", "r²SCAN+rVV10 single point on a slab in our DFT code, with a search for lower electronic states, 2 runs (108 to 143 atoms): 296 to 565 s each on 16 vCPUs (AMD EPYC).", "optB88-vdW single point on a slab in our DFT code, with a search for lower electronic states, 2 runs (108 to 143 atoms): 96 to 98 s each on 16 vCPUs (AMD EPYC).", "RPBE single point on a slab in our DFT code, with a search for lower electronic states, 2 runs (108 to 143 atoms): 97 to 99 s each on 16 vCPUs (AMD EPYC).", "a run of our DFT code that needed more memory (143 atoms): 898 s on 16 vCPUs (AMD EPYC).", "rev-vdW-DF2 single point on a slab in our DFT code, with a search for lower electronic states (143 atoms): 435 s on 32 vCPUs (AMD EPYC).", "rev-vdW-DF2 force constants of an adsorbate by finite differences in our DFT code, 6 runs (143 atoms): 907 to 2,968 s each on 16 vCPUs (AMD EPYC, Intel Xeon)."]}